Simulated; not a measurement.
{"formula": "LaV3O9", "space_group": "C222_1", "property": "dielectric response", "method": {"name": "r²SCAN perturbation theory, at 0 K", "program": "dft", "known_error": "In our tests against measurements, in r²SCAN, electronic permittivities under 5, in transition metals' compounds, were typically 10% off (4 crystals), and static ones under 20 were 4% off (85, mostly measured at room temperature)."}, "notes": ["The indices and the reflectance, at normal incidence, hold well below the gap and above the vibrations, and the polarisability is by Clausius and Mossotti's relation. A single permittivity is a mean over directions, and the single index and the reflectance follow from the mean electronic permittivity. The principal indices are listed lowest first, and the birefringence is their spread.", "Tensors have x along a and y in the plane of a and b, and a Born tensor is that of the atom at its site's listed position, with a row for each direction of the field. An element's sites are numbered in the structure's order.", "The listed frequencies are harmonic, at Γ and transverse, with each degenerate set given once. Stability away from Γ wasn't calculated.", "The static permittivity is for a cell that keeps its shape, so it leaves out any part from a piezoelectric strain.", "The remaining notes are on the crystal's structure and ground state.", "In our tests on thirteen oxides of pentavalent V, the gap in r²SCAN was from 13% narrower than the measured one to 30% wider, and more often wider."], "caution": "Some of these results are doubtful; see the notes after them.", "values": {"static_permittivity": 10.5, "electronic_permittivity": 3.67, "ionic_permittivity": 6.87, "refractive_index": 1.92, "principal_refractive_indices": [1.839, 1.938, 1.966], "birefringence": 0.127, "reflectance_below_the_gap": 0.099, "electronic_polarisability_Å3_per_formula_unit": 23.6, "static_permittivity_tensor": [[11.4, 0, 0], [0, 10.6, 0], [0, 0, 9.62]], "electronic_permittivity_tensor": [[3.87, 0, 0], [0, 3.76, 0], [0, 0, 3.38]], "born_charges_e": [{"site": "La", "mean": 5.25, "tensor": [[6.08, 0, 0], [0, 5.64, 0.47], [0, -0.15, 4.03]]}, {"site": "V1", "mean": 4.2, "tensor": [[4.99, 0, 0], [0, 4.39, 0.84], [0, -0.72, 3.23]]}, {"site": "V2", "mean": 4.06, "tensor": [[3.83, 0.03, -0.27], [-0.44, 4.18, 0.64], [0.21, -0.47, 4.16]]}, {"site": "O1", "mean": -1.95, "tensor": [[-0.44, 0, 0.15], [0, -0.6, 0], [-0.39, 0, -4.81]]}, {"site": "O2", "mean": -1.92, "tensor": [[-0.96, -0.53, 0.08], [-0.66, -4.15, 0.2], [0.21, 0.62, -0.64]]}, {"site": "O3", "mean": -2.04, "tensor": [[-2.82, -2.02, 0.21], [-2.13, -2.48, 0.13], [0.67, 0.44, -0.84]]}, {"site": "O4", "mean": -2.06, "tensor": [[-2.36, 0.17, 1.17], [0.13, -0.98, -0.04], [1.1, -0.11, -2.85]]}, {"site": "O5", "mean": -1.78, "tensor": [[-3.01, -1.26, -0.46], [-1.09, -1.29, -0.25], [-0.9, -0.51, -1.04]]}], "infrared_active_frequencies_cm-1": [23, 42, 48, 53, 64, 81, 84, 92, 98, 100, 111, 140, 150, 161, 164, 166, 172, 193, 195, 196, 208, 225, 232, 235, 236, 241, 272, 278, 285, 313, 318, 319, 333, 334, 341, 341, 367, 373, 411, 526, 552, 605, 631, 688, 751, 760, 831, 838, 879, 893, 896, 910, 916, 927, 968, 974, 982], "permittivity_that_each_adds": [0.05, 0.01, 0.02, 0.05, 0.0, 0.84, 0.01, 0.05, 0.01, 0.02, 0.38, 0.4, 0.0, 0.49, 0.0, 0.99, 1.1, 0.0, 0.03, 0.06, 0.29, 0.01, 0.0, 0.08, 0.09, 0.03, 0.03, 0.06, 0.01, 0.01, 0.04, 0.0, 0.01, 0.0, 0.03, 0.04, 0.01, 0.0, 0.06, 0.02, 0.0, 0.07, 0.02, 0.11, 0.27, 0.24, 0.3, 0.0, 0.0, 0.0, 0.2, 0.0, 0.21, 0.04, 0.02, 0.01, 0.0], "other_optical_frequencies_cm-1": [66, 91, 129, 167, 177, 222, 237, 261, 313, 340, 347, 378, 524, 581, 796, 895, 926, 995], "highest_polar_longitudinal_frequency_cm-1": 1039}, "structure": {"cell": {"a": 9.054, "b": 11.967, "c": 7.758}, "sites": [["La", "4a", 0.1125, 0, 0], ["V", "4a", 0.7482, 0, 0], ["V", "8c", 0.02, 0.3226, 0.4645], ["O", "4b", 0, 0.3672, 0.25], ["O", "8c", 0.0053, 0.186, 0.4776], ["O", "8c", 0.1349, 0.3883, 0.9361], ["O", "8c", 0.1414, 0.0221, 0.6696], ["O", "8c", 0.1799, 0.3704, 0.537]], "relaxed_in": "r²SCAN", "starting_structure": "a calculated one from the Alexandria database"}, "ground_state": {"method": "r²SCAN", "program": "dft", "energy_above_hull_meV_per_atom": 34, "magnetic_order": "none"}, "notes_on_the_results": {"notes": ["The k-mesh may be coarse for the vibrations. It wasn't refined further, since a small error in their forces would change the static permittivity by under 4%.", "Of the 6.87 that the ions add to the mean permittivity, 1.10 comes from the vibration at 172 cm⁻¹ (kinetic energy 45% O, 34% La and 20% V), 0.99 from that at 166 cm⁻¹ (47% O, 35% La and 19% V) and 0.84 from that at 81 cm⁻¹ (54% La, 23% O and 23% V). The polar vibrations' mean frequency, weighted by what each adds and taken over inverse squares, is 146 cm⁻¹. That leaves out those under 53 cm⁻¹, which together add only 0.09.", "The lowest optical vibration's kinetic energy is 45% O, 38% V and 17% La, and the highest one's 81% O and 19% V.", "The lowest vibration at Γ, at 23 cm⁻¹, is too near zero to tell whether the crystal would distort.", "The remaining notes are on the crystal's structure and ground state.", "Another structure of this formula, one from the Materials Project in space group P2_1/m, lies 19 meV per atom below the crystal."]}, "run_times": {"this_property": ["r²SCAN DFPT Γ-point phonons, permittivity and Born charges with their ground state (26 atoms, 3×3×3 k-mesh, further k-points of its own for the field's response): 2.1 min on 16 vCPUs (AMD EPYC)."]}}